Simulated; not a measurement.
{"series": "Competing phases: rutile TiO₂ with 1 In for Ti in 16 formula units, made neutral, in the lowest arrangement found, stress-free", "what_changes": "what makes it neutral", "about": "These values are gathered from the members' own records, and the series may have further members that aren't given here. A pair of members is compared in the methods that have both. The methods disagree on it if two put it in opposite orders, each by more than any stated margin, and it's otherwise too close to tell if one is within that margin. Signs are counted likewise. A percentage is null where the mean size is within the margin. Agreement between methods doesn't show that they're right.", "quantities": [{"quantity": "the anatase phase's energy over the rutile one's, in meV per formula unit", "methods_and_checks": ["DFT in VASP at 0 K, in small ordered cells, from structures that the learned potential PET-MAD proposed. Each functional has its own relaxations, but for HSE06, which is on the r²SCAN+rVV10 structures. Of the checks against measurements that bear on such cells, r²SCAN+rVV10 passed none and missed 1, as the members' records say. A doped cell is one arrangement in one shape of cell, either of which can decide the sign of a change. Every method here puts undoped anatase, brookite and α-PbO₂-type TiO₂ below rutile, though all three are measured to lie above it."], "members": [{"member": "1 Cl for O", "r²SCAN+rVV10": 42.3, "PBEsol": -14.2, "LDA": 10.2, "HSE06": -38.0}, {"member": "1 F for O", "r²SCAN+rVV10": 22.3, "PBEsol": -39.1, "LDA": -7.4, "HSE06": -71.0}, {"member": "1 P for Ti", "r²SCAN+rVV10": -12.6, "PBEsol": -60.1, "LDA": -19.0, "HSE06": -106.5}, {"member": "1 Sb for Ti", "r²SCAN+rVV10": 36.2, "PBEsol": -26.3, "LDA": 4.4, "HSE06": -55.7}, {"member": "1 Ta for Ti", "r²SCAN+rVV10": 19.7, "PBEsol": -40.9, "LDA": -11.5, "HSE06": -73.1}, {"member": "1 V for Ti", "r²SCAN+rVV10": 19.3, "PBEsol": -39.3, "LDA": -9.7, "HSE06": -72.4}, {"member": "1 interstitial H", "r²SCAN+rVV10": 22.0, "PBEsol": -36.3, "LDA": -7.7, "HSE06": -66.3}, {"member": "1 interstitial Li", "r²SCAN+rVV10": -2.9, "PBEsol": -57.3, "LDA": -31.2, "HSE06": -89.4}], "agreement": {"margin": 1.5, "all methods": {"on_each_member's_sign": {"agree": 2, "disagree": 6}, "on_each_pair's_order": {"agree": 24, "disagree": 1, "too_close_to_tell": 3}}, "PBEsol against r²SCAN+rVV10": {"on_each_member's_sign": {"agree": 2, "disagree": 6}, "on_each_pair's_order": {"agree": 25, "disagree": 0, "too_close_to_tell": 3}, "mean_difference": -57.5, "mean_absolute_difference_as_percent_of_the_mean_size": 259.3, "mean_absolute_difference_in_changes_between_members_as_percent_of_their_mean_size": 25.8}, "LDA against r²SCAN+rVV10": {"on_each_member's_sign": {"agree": 4, "disagree": 4}, "on_each_pair's_order": {"agree": 25, "disagree": 1, "too_close_to_tell": 2}, "mean_difference": -27.3, "mean_absolute_difference_as_percent_of_the_mean_size": 123.1, "mean_absolute_difference_in_changes_between_members_as_percent_of_their_mean_size": 34.5}, "HSE06 against r²SCAN+rVV10": {"on_each_member's_sign": {"agree": 2, "disagree": 6}, "on_each_pair's_order": {"agree": 25, "disagree": 0, "too_close_to_tell": 3}, "mean_difference": -89.8, "mean_absolute_difference_as_percent_of_the_mean_size": 405.4, "mean_absolute_difference_in_changes_between_members_as_percent_of_their_mean_size": 24.2}}}, {"quantity": "the α-PbO₂-type phase's energy over the rutile one's, in meV per formula unit", "methods_and_checks": ["DFT in VASP at 0 K, in small ordered cells, from structures that the learned potential PET-MAD proposed. Each functional has its own relaxations, but for HSE06, which is on the r²SCAN+rVV10 structures. Of the checks against measurements that bear on such cells, r²SCAN+rVV10 passed none and missed 1, as the members' records say. A doped cell is one arrangement in one shape of cell, either of which can decide the sign of a change. Every method here puts undoped anatase, brookite and α-PbO₂-type TiO₂ below rutile, though all three are measured to lie above it."], "members": [{"member": "1 Cl for O", "r²SCAN+rVV10": -7.4, "PBEsol": -3.1, "LDA": -11.7, "HSE06": 13.7}, {"member": "1 F for O", "r²SCAN+rVV10": -21.8, "PBEsol": -17.9, "LDA": -24.0, "HSE06": -4.4}, {"member": "1 P for Ti", "r²SCAN+rVV10": -38.9, "PBEsol": -21.1, "LDA": -18.0, "HSE06": -26.1}, {"member": "1 Sb for Ti", "r²SCAN+rVV10": -28.2, "PBEsol": -23.9, "LDA": -31.0, "HSE06": -10.0}, {"member": "1 Ta for Ti", "r²SCAN+rVV10": -35.5, "PBEsol": -29.9, "LDA": -37.1, "HSE06": -18.1}, {"member": "1 V for Ti", "r²SCAN+rVV10": -39.2, "PBEsol": -31.9, "LDA": -40.5, "HSE06": -19.8}], "agreement": {"margin": 1.5, "all methods": {"on_each_member's_sign": {"agree": 5, "disagree": 1}, "on_each_pair's_order": {"agree": 11, "disagree": 4}}, "PBEsol against r²SCAN+rVV10": {"on_each_member's_sign": {"agree": 6, "disagree": 0}, "on_each_pair's_order": {"agree": 12, "disagree": 2, "too_close_to_tell": 1}, "mean_difference": 7.2, "mean_absolute_difference_as_percent_of_the_mean_size": 25.3, "mean_absolute_difference_in_changes_between_members_as_percent_of_their_mean_size": 36.7}, "LDA against r²SCAN+rVV10": {"on_each_member's_sign": {"agree": 6, "disagree": 0}, "on_each_pair's_order": {"agree": 11, "disagree": 3, "too_close_to_tell": 1}, "mean_difference": 1.45, "mean_absolute_difference_as_percent_of_the_mean_size": 19.4, "mean_absolute_difference_in_changes_between_members_as_percent_of_their_mean_size": 60.2}, "HSE06 against r²SCAN+rVV10": {"on_each_member's_sign": {"agree": 5, "disagree": 1}, "on_each_pair's_order": {"agree": 14, "disagree": 0, "too_close_to_tell": 1}, "mean_difference": 17.7, "mean_absolute_difference_as_percent_of_the_mean_size": 62.2, "mean_absolute_difference_in_changes_between_members_as_percent_of_their_mean_size": 22.2}}}]}